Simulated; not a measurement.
{"formula": "Mn4Nb2O9", "space_group": "P-3c1", "property": "the electronic and static permittivities, Born charges and optical vibrations at Γ", "method": {"name": "the dielectric response, starting from the crystal as relaxed in PBE+D3", "program": "our DFT code", "run_in": "PBE+D3", "as_run": ["Our DFT code calculated the response to a field and the vibrations at Γ by perturbation theory in PBE+D3, for the relaxed crystal, in its magnetic order."], "by_quantity": ["birefringence: PBE+D3, of the electrons alone, at long wavelengths; in size", "refractive index: PBE+D3, of the electrons alone, at long wavelengths"], "in_general": "Perturbation theory gives the electronic permittivity and, except in most magnets, the Born charges. Where it can't take the ground state's functional, another stands in. Harmonic vibrations give the ions' part. Against measurements, r²SCAN's electronic permittivity was typically 5% off (HSE06's 2%), at worst 31% high or 66% low, and the top frequency 3%. Across 120 crystals, r²SCAN's static permittivity was typically 4% off below 20, and 21% above. Our DFT code gives the electrons' response and force constants. A repeat uses VASP. Our own scripts take slopes where runs give only forces or Berry phases, impose symmetry and sum rules, find the modes, and apply Gonze and Lee's formulas."}, "notes": ["Our DFT code calculated the response to a field and the vibrations at Γ by perturbation theory in PBE+D3, for the relaxed crystal, in its magnetic order."], "caution": "Some of these results are doubtful; see the notes after them.", "values": {"electronic_permittivity": 7.6, "static_permittivity": 24.8, "refractive_index": 2.757, "birefringence": 0.19, "lowest_optical_vibration_at_Γ_in_cm⁻¹": 57, "highest_vibration_at_Γ_without_the_longitudinal_shift_in_cm⁻¹": 690, "highest_vibration_at_Γ_with_the_longitudinal_shift_in_cm⁻¹": 690}, "structure": {"cell": {"a": 5.293, "c": 14.319}, "sites": [["Mn", "4d", "1/3", "2/3", 0.0162], ["Mn", "4d", "1/3", "2/3", 0.2957], ["Nb", "4c", 0, 0, 0.1407], ["O", "6f", 0.2812, 0, 0.25], ["O", "12g", 0.0197, 0.3361, 0.9154]], "relaxed_in": "PBE+D3", "starting_structure": "a measured one from the Crystallography Open Database"}, "notes_on_the_results": {"notes": ["Electronic permittivity ε∞, with the ions held: 7.95 in the plane of a and b and 6.91 along c, with a mean of 7.60. Well below the gap and above the vibrations, the mean gives a refractive index of 2.757, and the birefringence is 0.190, with the lower index for a field along c.", "Born charges in e, as means over directions: Mn1 +2.75, Mn2 +2.43 (principal values +1.85, +2.73 and +2.73), Nb +5.91, O1 −2.55 (principal values −3.22, −2.73 and −1.69), O2 −2.43 (principal values −4.10, −1.82 and −1.36).", "Static permittivity, with the ions free and the cell held: 23.2 in the plane of a and b and 28.0 along c, with a mean of 24.8. Of the 17.2 that the ions add to the mean, 2.87 comes from the vibration at 238 cm⁻¹ (kinetic energy 68% O and 31% Nb), 2.71 from that at 221 cm⁻¹ (52% Mn and 45% O) and 2.11 from that at 110 cm⁻¹ (68% Mn, 18% Nb and 13% O). The lowest vibration that adds 0.1 or more is at 57 cm⁻¹ (42% Mn, 34% Nb and 25% O), and adds 0.63. The polar vibrations' mean frequency, weighted by what each adds and taken over inverse squares, is 167 cm⁻¹.", "Optical vibrations at Γ, without the longitudinal shift, run from 57 to 690 cm⁻¹, and number 87. The lowest one's kinetic energy is 42% Mn, 34% Nb and 25% O, and the highest one's 95% O. With the field that a long polar wave brings, the polar vibrations reach 679 cm⁻¹ at most, so the highest frequency is still the 690 of one that isn't polar."], "on_the_method": {"caveats": ["D3's coefficients change steeply with this crystal's size, which may have given it a false cell, energy, modulus or magnetic order."]}}, "run_times": {"this_calculation": ["Our DFT code, PBE+D3 DFPT Γ-point phonons, permittivity and Born charges with their ground state (30 atoms, 50 k-points, 72-point k-mesh for the field's response in a reduced basis, spin-polarised): 40 min on 16 vCPUs (AMD EPYC)."]}}